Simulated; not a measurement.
{"material": "amorphous SiO₂/largely crystalline HfO₂ with an oxide layer of Ta", "family": "dipole layers between amorphous silica and largely crystalline hafnia", "design": {"dopant": "Ta", "codopant": null, "share": 50}, "added_cations_1e14_per_cm2": {"Ta": 7.26}, "method": "Learned potentials made this structure. NEP89 quenched the two films, and PET-MAD relaxed them, and then, with every mass set to 25 u, melted the middle of the stack at 5000 K, held it at 3200 K for 4.5 ps, cooled it to 1400 K in 9 ps and then to 100 K, and relaxed it. r²SCAN at 500 eV (PAW, Γ point, dipole correction) then relaxed it for up to 12 steps, towards 0.12 eV/Å. Atoms tagged 0 stayed where the potentials put them, and those tagged 2 moved as one body. The undoped stacks' and crystalline oxides' values were calculated beforehand in the DFT code, with the same PAW files. A threshold shift is the vacuum step of a blank, which is the same stack with a layer of HfO₂, less this stack's.", "check_against_measurements": "This method missed its check: for six elements, differences between mean shifts were 0.32 V off, where 0.25 was allowed and predicting no change gives 0.44. That supports a large change's direction, and not its size. The other quantities are unchecked.", "limits": "There is no silicon channel, gate metal or fixed charge, and the layer was put at the interface by hand. The potentials have no explicit long-range electrostatics. PET-MAD's energies favour large dipoles more than r²SCAN's do, so it probably exaggerates differences between layers. The slab's free faces can set its gap. The melt's height is fixed by an assumed volume for each oxide, which the added thickness mostly repeats.", "note": "This is one small glass. Its step scatters from glass to glass by 0.6 to 1.2 V, depending on the layer, so only the mean of many is a prediction. A state's shares are as the DFT code divides it among the atoms, and another division would give other shares.", "zero_of_the_shifts": "The blank only adds HfO₂ to HfO₂, which should shift nothing, yet its vacuum step lies 0.26 ± 0.05 V from that of the stack with no layer, for an unknown cause. So the zero of these shifts is unsure by about that much, and those from the blank were mostly more negative than the measured ones. This layer's mean shift is negative from the blank and positive from the stack with no layer, so the calculation doesn't show which way it moves a threshold.", "threshold_shift_of_all_cells_V": {"mean": -0.119, "standard_error": 0.067, "cells": 127, "mean_from_the_stack_with_no_layer": 0.142}, "r2SCAN": {"vacuum_step_hafnia_less_silica_eV": -1.288, "slab_gap_eV": 3.896, "highest_filled_state_shares": {"Si": 0.0, "O": 0.95, "Hf": 0.05, "Ta": 0.0}, "lowest_empty_state_shares": {"Si": 0.01, "O": 0.35, "Hf": 0.02, "Ta": 0.62}, "threshold_shift_V": -0.496, "largest_force_left_eV_per_angstrom": 0.066, "dopants": {"Ta": {"effective_coordination_number": 4.81, "oxygen_bond_angstrom": 1.924, "share_of_its_oxygens_on_Si": 0.29, "share_of_its_oxygens_on_Hf": 0.32}}, "Si_O_Si_bridges": 44, "oxygens_on_one_Si": 8, "O_O_bonds": 0}, "structure_from_the_learned_potentials": {"cell_angstrom": [10.5, 10.5, 30.0], "elements": "Si Si Si O O Si O Si O O O O O Si O Si O Si O O O Si O O Si O O O O O Si Si Si O Si Si O Si O O O O Si O Si O O O O O Si Si O O O Si Si O O O Si O O Si O O O O O O O O O O Hf O Hf Hf Hf O O Hf O O O O O O Hf Hf O Hf Hf O O Hf Hf O O Hf Hf Hf O O O Hf O Hf O Hf Hf O O O O O Hf O O Hf O O O O O O O O O O Hf O O O O O Hf O O Hf O O O Hf Ta Ta O Ta Ta O Ta Ta O O O O O Ta O O O O O O O O O Ta O O O O", "tags": "0111111110000101010111011111001000110011111001111100000000010000100101112111222211211221122121221212212121112212111211221111212112112221212222211111111111111111111111111111", "positions_angstrom": [[6.223, 4.49, 6.623], [6.114, 4.495, 9.678], [8.311, 2.583, 10.792], [5.999, 0.595, 12.396], [7.139, 0.82, 16.833], [1.406, 5.552, 10.941], [0.916, 4.951, 9.521], [10.035, 5.735, 13.485], [0.211, 5.521, 12.026], [4.187, 0.811, 5.973], [7.568, 8.087, 6.074], [6.368, 3.982, 8.151], [7.666, 4.291, 5.875], [6.568, 9.619, 12.782], [9.73, 7.758, 7.556], [4.59, 1.322, 12.059], [4.166, 2.169, 8.167], [8.836, 2.87, 13.871], [9.373, 4.705, 7.81], [8.659, 2.374, 12.349], [0.859, 9.943, 17.177], [2.415, 9.892, 12.92], [4.89, 8.663, 6.428], [1.19, 10.277, 13.936], [8.963, 8.08, 12.001], [6.183, 6.071, 10.041], [9.181, 7.112, 13.29], [6.521, 9.217, 10.467], [3.679, 10.112, 8.266], [10.27, 10.38, 7.283], [7.274, 10.339, 9.492], [9.988, 9.17, 8.297], [6.169, 7.696, 6.883], [6.127, 0.39, 8.448], [6.786, 7.575, 10.037], [4.132, 4.317, 11.661], [9.416, 6.224, 5.526], [9.2, 7.764, 6.021], [9.594, 3.146, 9.992], [4.517, 2.909, 12.396], [3.102, 8.501, 13.401], [10.322, 8.544, 11.29], [1.229, 8.583, 10.495], [8.571, 9.499, 8.974], [10.389, 3.931, 8.822], [5.692, 8.277, 12.586], [7.862, 1.134, 10.236], [7.128, 3.666, 10.63], [1.89, 7.091, 10.633], [10.03, 2.005, 14.559], [9.216, 4.729, 6.18], [3.746, 9.859, 6.646], [6.428, 7.874, 8.507], [5.076, 3.48, 6.018], [2.205, 9.547, 6.106], [0.645, 10.102, 5.95], [0.906, 2.618, 6.28], [0.977, 9.071, 8.917], [0.717, 1.18, 5.478], [4.61, 4.13, 10.127], [3.995, 2.358, 6.547], [5.842, 6.102, 6.585], [2.51, 2.918, 6.154], [4.596, 0.791, 8.929], [4.358, 1.019, 10.485], [0.59, 2.769, 7.9], [10.373, 3.712, 5.604], [2.072, 9.676, 11.333], [10.183, 8.895, 5.255], [8.164, 7.292, 10.828], [7.458, 2.622, 14.728], [2.548, 4.62, 11.584], [9.698, 4.678, 22.923], [2.701, 0.564, 15.922], [8.047, 4.653, 19.279], [0.821, 6.112, 21.092], [0.949, 0.542, 23.216], [6.198, 8.451, 24.313], [2.694, 3.204, 24.315], [6.198, 9.925, 22.924], [4.312, 3.394, 20.781], [9.788, 2.252, 20.619], [6.197, 1.952, 22.73], [1.009, 0.801, 20.919], [4.398, 8.573, 20.716], [4.446, 1.908, 24.688], [0.947, 1.913, 24.688], [4.366, 0.816, 21.056], [6.131, 2.346, 20.651], [9.697, 3.206, 24.316], [2.699, 9.928, 22.93], [9.604, 7.43, 20.616], [6.194, 3.203, 24.315], [7.964, 3.322, 20.802], [0.948, 7.161, 24.689], [9.7, 8.455, 24.317], [4.614, 10.091, 19.339], [2.698, 1.955, 22.73], [7.934, 8.622, 21.039], [4.447, 0.541, 23.215], [4.445, 5.789, 23.209], [7.908, 10.119, 19.62], [6.2, 7.201, 22.726], [4.686, 6.035, 20.999], [7.943, 1.908, 24.686], [0.642, 10.033, 19.258], [6.213, 0.921, 19.267], [2.728, 2.172, 20.527], [7.948, 7.158, 24.682], [0.947, 5.794, 23.212], [6.253, 7.444, 20.597], [0.943, 4.355, 24.742], [9.828, 3.64, 19.168], [8.024, 3.417, 17.54], [2.678, 6.086, 19.416], [4.446, 4.349, 24.736], [0.874, 4.948, 19.353], [6.311, 8.929, 19.164], [9.703, 1.957, 22.732], [2.698, 8.453, 24.315], [2.781, 3.562, 18.675], [9.591, 6.097, 19.124], [4.828, 2.47, 16.769], [7.976, 0.859, 21.165], [7.946, 4.35, 24.738], [7.858, 6.045, 21.012], [9.7, 9.927, 22.928], [0.866, 8.612, 20.735], [1.123, 3.36, 20.778], [6.196, 4.675, 22.923], [2.61, 7.576, 20.664], [9.58, 0.882, 19.136], [4.449, 7.156, 24.682], [2.696, 7.204, 22.728], [9.708, 7.207, 22.729], [0.969, 2.06, 16.783], [7.946, 5.79, 23.211], [2.968, 1.043, 18.734], [2.694, 4.677, 22.927], [7.947, 0.539, 23.215], [4.45, 9.598, 24.74], [7.946, 9.599, 24.741], [0.95, 9.603, 24.745], [4.417, 4.933, 19.303], [2.05, 5.771, 15.881], [7.587, 9.741, 15.969], [9.1, 4.469, 13.838], [2.766, 9.354, 16.942], [5.927, 6.453, 16.771], [4.843, 5.614, 12.348], [6.728, 2.79, 16.467], [2.887, 2.407, 17.045], [0.558, 5.896, 14.72], [4.564, 9.598, 17.304], [3.17, 5.904, 14.275], [2.569, 8.983, 18.887], [7.245, 8.052, 16.716], [4.39, 7.083, 13.512], [6.491, 4.844, 16.148], [8.16, 9.391, 12.498], [9.492, 8.881, 19.07], [2.669, 3.912, 15.95], [6.602, 9.798, 14.44], [3.44, 0.636, 12.952], [6.363, 6.25, 18.767], [4.222, 5.89, 17.303], [2.468, 7.72, 16.152], [0.533, 0.675, 15.535], [5.334, 7.229, 15.11], [9.372, 10.085, 15.606], [6.096, 3.762, 19.122], [1.076, 5.483, 17.417]]}, "structure_after_r2SCAN": {"cell_angstrom": [10.5, 10.5, 30.0], "elements": "Si Si Si O O Si O Si O O O O O Si O Si O Si O O O Si O O Si O O O O O Si Si Si O Si Si O Si O O O O Si O Si O O O O O Si Si O O O Si Si O O O Si O O Si O O O O O O O O O O Hf O Hf Hf Hf O O Hf O O O O O O Hf Hf O Hf Hf O O Hf Hf O O Hf Hf Hf O O O Hf O Hf O Hf Hf O O O O O Hf O O Hf O O O O O O O O O O Hf O O O O O Hf O O Hf O O O Hf Ta Ta O Ta Ta O Ta Ta O O O O O Ta O O O O O O O O O Ta O O O O", "tags": "0111111110000101010111011111001000110011111001111100000000010000100101112111222211211221122121221212212121112212111211221111212112112221212222211111111111111111111111111111", "positions_angstrom": [[6.223, 4.49, 6.623], [6.109, 4.489, 9.68], [8.313, 2.588, 10.788], [6.001, 0.509, 12.42], [7.092, 0.627, 16.876], [1.429, 5.515, 10.934], [0.931, 4.935, 9.511], [10.063, 5.679, 13.482], [0.241, 5.466, 12.023], [4.187, 0.811, 5.973], [7.568, 8.087, 6.074], [6.368, 3.982, 8.151], [7.666, 4.291, 5.875], [6.572, 9.525, 12.777], [9.73, 7.758, 7.556], [4.587, 1.221, 12.074], [4.166, 2.169, 8.167], [8.851, 2.816, 13.88], [9.373, 4.705, 7.81], [8.62, 2.373, 12.352], [0.778, 9.917, 17.199], [2.42, 9.774, 12.924], [4.89, 8.663, 6.428], [1.2, 10.142, 13.949], [8.952, 7.996, 11.982], [6.088, 6.072, 10.027], [9.172, 7.031, 13.273], [6.521, 9.206, 10.467], [3.679, 10.112, 8.266], [10.27, 10.38, 7.283], [7.272, 10.336, 9.494], [9.988, 9.17, 8.297], [6.169, 7.696, 6.883], [6.127, 0.39, 8.448], [6.745, 7.559, 10.041], [4.145, 4.216, 11.666], [9.416, 6.224, 5.526], [9.2, 7.764, 6.021], [9.608, 3.133, 9.995], [4.487, 2.806, 12.411], [3.112, 8.375, 13.36], [10.303, 8.439, 11.245], [1.221, 8.531, 10.48], [8.571, 9.499, 8.974], [10.389, 3.931, 8.822], [5.714, 8.17, 12.548], [7.843, 1.142, 10.238], [7.164, 3.707, 10.622], [1.91, 7.051, 10.614], [10.066, 1.917, 14.482], [9.216, 4.729, 6.18], [3.746, 9.859, 6.646], [6.428, 7.874, 8.507], [5.076, 3.48, 6.018], [2.205, 9.547, 6.106], [0.645, 10.102, 5.95], [0.906, 2.618, 6.28], [0.977, 9.071, 8.917], [0.717, 1.18, 5.478], [4.635, 4.034, 10.138], [3.995, 2.358, 6.547], [5.842, 6.102, 6.585], [2.51, 2.918, 6.154], [4.596, 0.791, 8.929], [4.363, 0.966, 10.492], [0.59, 2.769, 7.9], [10.373, 3.712, 5.604], [2.038, 9.617, 11.345], [10.183, 8.895, 5.255], [8.12, 7.229, 10.818], [7.516, 2.54, 14.797], [2.576, 4.582, 11.568], [9.552, 4.755, 22.936], [2.634, 0.511, 15.934], [7.901, 4.685, 19.328], [0.694, 6.18, 21.092], [0.803, 0.62, 23.228], [6.052, 8.529, 24.325], [2.548, 3.282, 24.328], [6.052, 10.002, 22.936], [4.15, 3.462, 20.822], [9.66, 2.309, 20.626], [6.052, 2.03, 22.743], [0.882, 0.866, 20.942], [4.266, 8.642, 20.753], [4.3, 1.985, 24.701], [0.802, 1.99, 24.701], [4.235, 0.887, 21.073], [5.988, 2.404, 20.682], [9.552, 3.284, 24.328], [2.553, 10.005, 22.942], [9.472, 7.501, 20.619], [6.049, 3.281, 24.327], [7.846, 3.383, 20.845], [0.802, 7.238, 24.701], [9.555, 8.533, 24.33], [4.492, 10.136, 19.371], [2.552, 2.033, 22.742], [7.805, 8.69, 21.035], [4.302, 0.618, 23.227], [4.3, 5.867, 23.221], [7.779, 10.188, 19.611], [6.055, 7.279, 22.739], [4.502, 6.121, 21.018], [7.798, 1.986, 24.699], [0.534, 10.076, 19.275], [6.064, 1.002, 19.273], [2.588, 2.224, 20.545], [7.803, 7.236, 24.694], [0.801, 5.872, 23.225], [6.109, 7.51, 20.611], [0.798, 4.432, 24.754], [9.68, 3.698, 19.17], [7.814, 3.165, 17.735], [2.536, 6.129, 19.398], [4.3, 4.427, 24.749], [0.716, 5.012, 19.343], [6.186, 8.988, 19.188], [9.558, 2.035, 22.744], [2.553, 8.531, 24.328], [2.7, 3.544, 18.675], [9.458, 6.153, 19.128], [4.765, 2.359, 16.8], [7.833, 0.922, 21.162], [7.8, 4.428, 24.75], [7.718, 6.106, 21.014], [9.554, 10.005, 22.941], [0.738, 8.672, 20.751], [0.991, 3.431, 20.757], [6.051, 4.752, 22.936], [2.486, 7.611, 20.668], [9.478, 0.935, 19.158], [4.303, 7.234, 24.694], [2.551, 7.282, 22.741], [9.563, 7.284, 22.742], [0.904, 2.001, 16.759], [7.801, 5.867, 23.223], [2.812, 1.032, 18.766], [2.549, 4.755, 22.939], [7.802, 0.617, 23.228], [4.304, 9.675, 24.752], [7.801, 9.677, 24.753], [0.804, 9.681, 24.758], [4.257, 4.971, 19.338], [2.064, 5.73, 15.905], [7.584, 9.584, 15.967], [9.155, 4.407, 13.883], [2.683, 9.312, 16.973], [5.86, 6.353, 16.78], [4.891, 5.476, 12.372], [6.665, 2.609, 16.504], [2.8, 2.362, 17.069], [0.613, 5.883, 14.687], [4.463, 9.586, 17.352], [3.21, 5.818, 14.31], [2.453, 8.979, 18.917], [7.216, 7.923, 16.748], [4.415, 6.964, 13.489], [6.465, 4.716, 16.272], [8.167, 9.317, 12.488], [9.371, 8.94, 19.071], [2.612, 3.849, 15.96], [6.589, 9.659, 14.441], [3.452, 0.512, 12.963], [6.162, 6.304, 18.793], [4.104, 5.823, 17.236], [2.424, 7.685, 16.16], [0.503, 0.589, 15.508], [5.377, 7.111, 15.08], [9.353, 9.991, 15.576], [5.961, 3.866, 19.244], [1.0, 5.45, 17.388]]}, "run_times": ["melt and quench of 2 cells with the learned potential PET-MAD, 64 runs (172 atoms): 2,169 to 5,211 s each on 4 vCPUs (AMD EPYC, Intel Xeon).", "r²SCAN relaxation, 128 runs (172 atoms): 123 to 933 s each on 16 vCPUs (AMD EPYC, Intel Xeon).", "HSE06 single point, 4 runs (172 atoms): 501 to 856 s each on 16 vCPUs (AMD EPYC, Intel Xeon)."]}